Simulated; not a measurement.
{"formula": "Cs2U3PuO12", "space_group": "R-3m", "property": "effective masses", "method": {"name": "r²SCAN without spin–orbit coupling or phonons, as the bare bands' conductivity masses, averaged over each edge's carriers at 300 K", "program": "The DFT code and BoltzTraP2 26.3.1"}, "notes": ["A carrier's mass is the harmonic mean over directions.", "The distance to the next band is the least at one k-point, among the states within 0.1 eV of the edge.", "A density-of-states mass is that of one band with both spins which would hold as many carriers.", "The moments are held in their order, which a real crystal may have lost at 300 K. Another order, even of nearly the same energy, can halve or double a heavy mass.", "Values are capped at 50 mₑ. A heavier mass is only rough, and the interpolation's noise can make it far too light.", "In reality an actinide's 5f bands are much changed by spin–orbit coupling and by correlation, which are left out, so the figures for any edge that is made of them are only a rough guide.", "Coordinates of k are in the reciprocal axes of the conventional cell.", "The remaining notes are on the crystal's structure and ground state.", "A partly filled 5f shell has several states in r²SCAN, and a calculation can end in one that is up to 0.1 eV per atom above the lowest, with another gap and another ranking of the magnetic orders.", "r²SCAN puts the filled 5f levels of plutonium too high and the empty ones too low, so the real gap may be much wider than r²SCAN's, as it was by 1.5 to 2 eV in our tests of three dioxides.", "The ground state's two gaps alone don't show whether spin–orbit coupling has inverted the bands.", "With spin–orbit coupling a gap in r²SCAN is usually too narrow, unless the bands are inverted, so it needn't be nearer the real one than the gap without.", "r²SCAN can choose the wrong magnetic order, or give one to a crystal that really has none."], "caution": "Some of these results are doubtful; see the notes after them.", "values": {"electron_mass_mₑ": 20, "electron_masses_by_direction_mₑ": {"in the ab plane": 14, "along c": "over 50"}, "electron_density_of_states_mass_mₑ": 11, "effective_density_of_conduction_states_at_300_K_per_cm3": 8.5e+20, "conduction_bottom_at": "zone-boundary point k = (0, 0, 1.5)", "distance_to_the_next_conduction_band_of_its_spin_eV": 0.02, "distance_to_the_conduction_bottom_of_the_other_spin_eV": 0.02, "hole_mass_mₑ": "over 50", "hole_masses_by_direction_mₑ": {"in the ab plane": "over 50", "along c": 39}, "hole_density_of_states_mass_mₑ": 14, "effective_density_of_valence_states_at_300_K_per_cm3": 1.4e+21, "valence_top_at": "zone-boundary point k = (0.5, 0, 0.5)", "distance_to_the_next_valence_band_of_its_spin_eV": 0.22, "distance_to_the_valence_top_of_the_other_spin_eV": 1.2}, "structure": {"cell": {"a": 7.968, "c": 19.279}, "sites": [["Cs", "6c", 0, 0, 0.3785], ["U", "9d", 0.5, 0, 0.5], ["Pu", "3a", 0, 0, 0], ["O", "18h", 0.1268, 0.8732, 0.1862], ["O", "18h", 0.1318, 0.8682, 0.9344]], "relaxed_in": "r²SCAN", "starting_structure": "a calculated one from the Alexandria database"}, "ground_state": {"method": "r²SCAN", "program": "dft", "energy_above_hull_meV_per_atom": 22, "magnetic_order": "ferromagnetic", "kind_of_order_is_decided_in_this_method": false}, "notes_on_the_results": {"notes": ["Electrons, whose edge lies at the zone-boundary point k = (0, 0, 1.5): 14.1 mₑ in the ab plane and 140 along c, with a harmonic mean of 20.1. Their density-of-states mass, that of one band with both spins which would hold as many carriers as all their valleys do, is 10.5 mₑ. At the edge's own wavevector, the next band of its spin lies 0.19 eV higher. Among the states within 0.1 eV of the edge, that vertical distance falls to about 0.02 eV. The other spin's edge lies about 0.02 eV higher.", "Holes, whose edge lies at the zone-boundary point k = (0.5, 0, 0.5): 82 mₑ in the ab plane and 39.3 along c, with a harmonic mean of 60. Their density-of-states mass, that of one band with both spins which would hold as many carriers as all their valleys do, is 14.3 mₑ. At the edge's own wavevector, the next band of its spin lies 0.31 eV lower. Among the states within 0.1 eV of the edge, that vertical distance falls to about 0.22 eV. The other spin's edge lies about 1.20 eV lower.", "HSE06 puts the conduction bottom at Γ, so the electrons' masses may differ from these.", "HSE06 puts the valence top at zone-boundary point k = (0, 0.5, 1), so the holes' masses may differ from these.", "The gap of these bands, 1.10 eV, is well under HSE06's, 3.21, so their edges may be other states than the real ones, or have other shapes.", "The remaining notes are on the crystal's structure and ground state.", "The ground state's moments on plutonium are the spins alone, without the orbital moments that spin–orbit coupling brings. The real moments on plutonium, and their order, may be quite different, or they may vanish.", "The magnetic order is undecided, since the lowest states are too close to rank with confidence. The spins lie 7.9 Å or more apart and hardly couple, so they would be paramagnetic at all but the lowest temperatures."], "on_the_method": {"known_error": "We have no test on magnets or on bands as narrow as its electrons' and holes', whose masses depend strongly on the functional, and whose real carriers often hop as small polarons."}}, "run_times": {"this_property": ["r²SCAN single point with band energies, 4 runs (18 atoms, 128 k-points, spin-polarised): from 53 s (bands at 28 k-points) to 2.0 min (bands at 320 k-points) on 16 vCPUs (Intel Xeon), summing to 5.2 min.", "BoltzTraP2, band interpolation and Boltzmann transport (18 atoms, 14 bands, 28 irreducible k-points): 4 s on 4 vCPUs (AMD EPYC).", "Together these used 83 vCPU-minutes."]}}